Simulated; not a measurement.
{"formula": "La2SiO5", "space_group": "P2_1/c", "property": "a calculation that gave no result", "of": {"calculation": "band gap's change with temperature"}, "method": {"name": "the non-adiabatic theory of Allen, Heine and Cardona, with r²SCAN's electrons and harmonic phonons from displaced atoms in a supercell", "program": "VASP 6.6.1, and our DFT code for the ground state and the response to a field"}, "notes": ["The remaining notes are on the crystal's structure and ground state.", "The gap in r²SCAN is typically 20 to 30% too narrow, by our tests."], "caution": "The crystal's structure or ground state is in some doubt; see the notes after the results.", "structure": {"cell": {"a": 9.307, "b": 7.591, "c": 7.023, "beta": 108.86}, "sites": [["La", "4e", 0.0106, 0.125, 0.233], ["La", "4e", 0.3895, 0.1566, 0.0947], ["Si", "4e", 0.299, 0.5755, 0.0421], ["O", "4e", 0.112, 0.1269, 0.9531], ["O", "4e", 0.1207, 0.6313, 0.9944], ["O", "4e", 0.2916, 0.0725, 0.3674], ["O", "4e", 0.3656, 0.0372, 0.7515], ["O", "4e", 0.4087, 0.7412, 0.0529]], "relaxed_in": "r²SCAN", "starting_structure": "a calculated one from the Materials Project"}, "ground_state": {"method": "r²SCAN", "program": "our DFT code", "energy_above_hull_meV_per_atom": 0, "magnetic_order": "none"}, "notes_on_the_results": {"notes": ["In VASP's runs for the vibrations, its electrons didn't reach self-consistency within our tolerance and number of steps.", "The remaining notes are on the crystal's structure and ground state.", "Learned potentials relaxed some other structures of this formula and put them higher, and DFT didn't calculate them, so one may still be lower."]}, "run_times": {"this_calculation": ["Our DFT code, r²SCAN single point (32 atoms, 24 k-points): 11 s on 4 vCPUs (AMD EPYC).", "Our DFT code, r²SCAN single point, 4 runs (32 atoms, 90 k-points): 13 to 16 s each on 16 vCPUs (AMD EPYC), summing to 57 s.", "Our DFT code, r²SCAN DFPT permittivity and Born charges with their ground state (32 atoms, 24 k-points, further k-points of its own for the field's response): 19 s on 16 vCPUs (AMD EPYC).", "The learned potential PET-MAD, relaxation, and quasi-harmonic phonons in supercells (32-atom unit cell): 8.6 min on 16 vCPUs (AMD EPYC).", "The learned potential PET-OMat, relaxation, and quasi-harmonic phonons in supercells (32-atom unit cell): 3.2 min on 16 vCPUs (Intel Xeon).", "Our DFT code, r²SCAN single point with band energies, 4 runs (32 atoms, 24 k-points, bands at 37 k-points): 13 to 15 s each on 16 vCPUs (AMD EPYC), summing to 55 s."]}}